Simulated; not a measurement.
{"formula": "HfS2", "space_group": "P-3m1", "property": "barrier to an ion's migration", "of": {"ion": "S", "charge": -2, "mechanism": "vacancy", "path": "the easiest that leads in all three directions"}, "method": {"name": "r²SCAN+rVV10 in a supercell, on paths from nudged elastic bands in the learned potential PET-MAD", "program": "The DFT code, with UPET 0.3.1 and ASE 3.30 for the paths", "known_error": "For doubly charged ions in crystals without moments we have compared only four barriers with measurements, which plain r²SCAN missed by 0.1 to 0.3 eV, three of them too low."}, "notes": ["The barrier is the least energy, above the lowest form of one isolated vacancy, at which the hops that were found join into one network in three directions. The energy to make the vacancy, its binding to other defects, and zero-point motion are left out.", "The supercell has 54 atoms and repeats every 10.9 Å, with the crystal's lattice held. The vacancy is made by removing S²⁻, against a uniform background charge, so no polaron goes with it.", "The potential's own figures and the size corrections come from structures that the learned potential PET-MAD relaxed and DFT didn't. The potential was trained on r²SCAN, and has no notion of charge.", "Each energy has its own size correction, for the strain between the defect and its periodic copies, which the potential finds in a cell of 324 atoms. By a sum over point charges, the charge's interaction with its copies makes the barrier too high by about 0.4 eV divided by the static permittivity, which wasn't calculated.", "The search follows a limited number of forms and hops, and can miss a lower path.", "Fixed settings of the search for hops, unless a run says otherwise: BFGS relaxes the defect's forms to 0.015 eV/Å or for 150 steps, whichever comes first. Each hop is first relaxed halfway along, in up to 5 of the roomiest ways past the atoms in between. Only hops that may bear on a barrier, and a few more, get a band, by one of those ways. Another way gets one only if its middle lies below that band's top, so a lower way can be missed. A band starts with 5 to 9 images between its ends, and has springs of 1 eV/Å² and the improved tangent. FIRE moves it to 0.3 eV/Å or for 25 steps, and then, with its top image climbing and looser limits for the others, to 0.04 eV/Å or for 80 steps. A band that passes a resting place is split there. A top image that hasn't settled is then moved on its own, by BFGS. A hop is given up if its ends relax to other places, if over 0.12 eV/Å is left on its top image, or if an atom jumps over 2.2 Å between images. In a larger cell BFGS relaxes each form and saddle to 0.01 eV/Å or for 110 steps, with a saddle kept from moving along its unstable mode, or along its band if none is found. It counts as lost there if its fastest atom's distance to one of its 4 nearest neighbours changes by over 0.3 Å. Any band still running 120 minutes into the search is stopped, and so is any relaxation at 180 minutes.", "Fixed settings of the denser bands in PET-MAD: up to 12 hops that still have no saddle, and may decide the easiest path or the barrier that was asked for, get such bands from two starts, and keep the lower. Those have 7 to 35 images between their ends, whatever number the run has set, and springs of 5 eV/Å². FIRE moves them whole for up to 250 steps, and only then do their top images climb, by BFGS. They are given up 220 minutes into the search, and in this potential the search's other two limits on time are 180 minutes longer than usual.", "Fixed settings of DFT's correction of a hop: it takes up to 10 quasi-Newton steps, which start from the potential's force constants and move no atom over 0.2 Å. They end once the next is predicted to change the energy by under 0.02 eV, or 0.06 after the last that is allowed, and that change is added. A saddle whose first forces reach 0.15 eV/Å (rms) is also tested by a step off it, if any step is left.", "The values leave out spin–orbit coupling.", "The remaining notes are on the crystal's structure and ground state.", "A crystal with this formula and space group has been made, but this one began from another, predicted structure, and needn't have the same arrangement of atoms.", "The gap in r²SCAN+rVV10 is typically 20 to 30% too narrow, by our tests."], "caution": "Some of these results are doubtful; see the notes after them.", "values": {"barrier_in_all_three_directions_eV": 2.28, "hops_calculated_in_DFT": [{"between": "two S sites", "length_Å": 3.66, "saddle_above_the_lowest_form_eV": 2.28}], "neighbours_of_the_moving_ion": {"at_the_limiting_saddle": "2 Hf at 2.45 to 2.84 Å and 5 S at 3.17 to 3.63 Å", "nearest_other_atom_there": "Hf at 3.46 Å", "nearest_Hf_there_had_they_not_moved": "2.91 to 3.57 Å", "nearest_Hf_when_it_is_on_its_lattice_site": "3 at 2.54 Å"}, "size_correction_in_the_barrier_eV": 0.08, "by_the_learned_potential_alone": {"barrier_in_all_three_directions_eV": 2.48, "energies_along_the_limiting_hop_without_size_correction_eV": [0.0, 0.0, 0.02, 0.04, 0.09, 0.18, 0.34, 0.64, 1.03, 1.5, 1.97, 2.3, 2.4, 2.4, 2.39, 2.39, 2.4, 2.4, 2.25, 1.88, 1.4, 0.95, 0.57, 0.31, 0.17, 0.08, 0.04, 0.02, 0.0, 0.0], "limiting_hop_bows_by_Å": 0.6}}, "structure": {"cell": {"a": 3.63, "c": 5.88}, "sites": [["Hf", "1a", 0, 0, 0], ["S", "2d", "1/3", "2/3", 0.2446]], "relaxed_in": "r²SCAN+rVV10", "starting_structure": "a guess, made by putting other elements into another crystal's structure, and relaxing or resizing it with learned potentials"}, "ground_state": {"method": "r²SCAN+rVV10", "program": "dft", "energy_above_hull_meV_per_atom": 0, "magnetic_order": "none"}, "notes_on_the_results": {"notes": ["The path also needs 1 other kind of hop, with a lower saddle, which this calculation left to the potential.", "On the potential's vacancy and saddle, r²SCAN+rVV10 found forces of 0.10 eV/Å (rms). Relaxing them in r²SCAN+rVV10 moved atoms by up to 0.08 Å. That took 1 step for the vacancy and 1 step for the saddle.", "Of 5 candidate hops, the potential has a finished band for 4. With no correction for the cell's size, it has the limiting hop's top at 2.40 eV. The lowest hops that this calculation left to the potential are one of 3.56 Å, with its top at 1.57 eV; one of 3.63 Å along a, at 1.76 eV; one of 5.16 Å, at 2.92 eV. Those with no finished band include one of 5.08 Å, whose roughly relaxed middle lies at 5.55 eV.", "The easiest path, which crosses the crystal in the ab plane, takes 1.74 eV without a size correction, by a calculation that rests partly on structures which only the potential relaxed.", "To the potential this lattice is squeezed, with a mean pressure of 1.3 GPa, which can shift its own values.", "In the supercell the potential has 1.57 eV for the saddle that limits its own easiest path, and on the same structures, with no atom moved, a second potential, PET-OMat, has 1.57 eV.", "The remaining notes are on the crystal's structure and ground state.", "The crystal's relaxation began in space group P-3m1 with 9 atoms in the primitive cell, and ended within 0.03 Å of a smaller cell in that group.", "Only estimates put some other structures of this formula higher, so one may still be lower. They rest on stored DFT results in the DFT code's r²SCAN, shifted by a fit to the scale of the DFT code's r²SCAN+rVV10. Only the shift depends on structures that a learned potential relaxed."]}, "run_times": {"this_property": ["The learned potential PET-MAD, relaxations and nudged elastic bands for a vacancy's hops, then single points of the smaller cell in PET-OMat (53 atoms, at least 4 paths, minima and saddles relaxed again with 323 atoms): 24 min on 16 vCPUs (AMD EPYC).", "The learned potential PET-MAD, finite-difference Hessian to precondition DFT's steps, 2 runs (53 atoms): 30 to 31 s each on 4 vCPUs (AMD EPYC).", "r²SCAN+rVV10 single point, 4 runs (53 atoms, 1 k-point, charged cell): 34 to 39 s each on 4 vCPUs (Intel Xeon), summing to 2.4 min.", "Together these used 6.5 vCPU-hours."]}}